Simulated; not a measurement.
{"formula": "Zr2NbGa", "space_group": "P4/mmm", "property": "electric field gradients and quadrupole couplings", "method": {"name": "r²SCAN", "program": "dft", "known_error": "In our tests on 74 crystals, 83 quadrupole couplings of various elements lay typically 10% from the measured ones, and within 25% four times in five, though small ones can be far off."}, "notes": ["The gradients are for atoms at rest. Vzz is the tensor's principal value of largest size. A coupling is the size of eQVzz/h, for the isotope's tabulated quadrupole moment Q (Stone, IAEA, INDC(NDS)-0833, 2021)."], "caution": "Some of these results are doubtful; see the notes after them.", "values": {"sites": {"Zr": {"Vzz_1e21_V_per_m2": 3.67, "asymmetry": 0.0, "isotope": "91Zr", "quadrupole_coupling_size_MHz": 15.6, "highest_NQR_line_MHz": 4.69}, "Nb": {"Vzz_1e21_V_per_m2": 5.86, "asymmetry": 0.0, "isotope": "93Nb", "quadrupole_coupling_size_MHz": 45.4, "highest_NQR_line_MHz": 7.56}, "Ga": {"Vzz_1e21_V_per_m2": -4.01, "asymmetry": 0.0, "Vzz_axis": "along c (towards a neighbouring Nb)", "isotope": "69Ga", "quadrupole_coupling_size_MHz": 16.6, "highest_NQR_line_MHz": 8.28}}}, "structure": {"cell": {"a": 3.502, "c": 6.385}, "sites": [["Zr", "2g", 0, 0, 0.2522], ["Nb", "1c", 0.5, 0.5, 0], ["Ga", "1d", 0.5, 0.5, 0.5]], "relaxed_in": "r²SCAN", "starting_structure": "a calculated one from the Alexandria database"}, "ground_state": {"method": "r²SCAN", "program": "dft", "energy_above_hull_meV_per_atom": 106, "magnetic_order": "none"}, "notes_on_the_results": {"notes": ["By Löwdin's projections, Ga's p orbital along the axis of Vzz holds 0.92 electrons, and the two across it 0.79 each on average. These counts move charge from anions to cations, so they compare only between sites with like neighbours, and to about 0.03 electron. In our tests an imbalance of under 0.2 electron followed the gradient poorly.", "At Zr and Nb, a coarser mesh of k-points may change the gradient by up to a quarter, or by 0.04 × 10²¹ V/m² where it is small."]}, "run_times": {"this_property": ["r²SCAN single point with electric field gradients (4 atoms, 12,288 k-points): 11 s on 16 vCPUs (AMD EPYC).", "r²SCAN single point with electric field gradients (4 atoms, 5,054 k-points): 24 s on 4 vCPUs (AMD EPYC).", "r²SCAN single point (4 atoms, 2,700 k-points): 16 s on 4 vCPUs (AMD EPYC).", "Together these used 5.6 vCPU-minutes."]}}